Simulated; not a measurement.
{"formula": "FeSb2S4", "space_group": "Pnma", "property": "relaxed structure and ground state", "method": {"name": "HSEsol", "program": "dft", "in_general": "The crystal is relaxed with density functional theory in a plane-wave PAW code, using HSEsol, a hybrid of PBEsol with a quarter of exact exchange at short range, with spin. DFT starts from a learned potential's guess (PET-MAD or PET-OMat) where that lies near the starting structure, and from the starting structure too where the guess goes far. A few collinear magnetic orders are tried wherever a moment survives, and the relaxation keeps the starting symmetry unless such an order lowers it. All this is at 0 K, for perfectly ordered crystals, without zero-point energy, spin–orbit coupling, a Hubbard U or long-range dispersion forces. Here r²SCAN relaxes each crystal first and searches its magnetic orders. HSEsol then relaxes it again on a coarser k-mesh, and its energy is corrected to the usual mesh by the change that r²SCAN shows between the two. In HSE06, where we tested it, that leaves an error of about 2 meV per atom in an insulator, and up to 20 in a metal. Where both functionals give a crystal no moments and a gap of over 0.15 eV, and r²SCAN shows that the coarser mesh displaces its structure, that is corrected in the same way.", "caveats": ["HSEsol keeps HSE06's screening length, which HSE06's authors chose partly by its agreement with 13 solids' measured band gaps, and this crystal may have been among them."]}, "caution": "Some of these results are doubtful; see the notes after them.", "values": {"volume_Å3_per_atom": 21.54, "density_g_per_cm3": 4.71, "formation_energy_eV_per_atom": -0.417, "band_gap_eV": 1.82, "magnetic_order": "antiferromagnetic", "net_spin_moment_μB_per_formula_unit": 0.0, "largest_atomic_spin_moment_μB": 3.49}, "structure": {"cell": {"a": 11.382, "b": 3.746, "c": 14.143}, "sites": [["Fe", "4c", 0.1782, 0.25, 0.1668], ["Sb", "4c", 0.0449, 0.25, 0.6165], ["Sb", "4c", 0.3552, 0.25, 0.4396], ["S", "4c", 0.0729, 0.25, 0.316], ["S", "4c", 0.2019, 0.25, 0.7303], ["S", "4c", 0.2729, 0.25, 0.0088], ["S", "4c", 0.4531, 0.25, 0.5957]], "relaxed_in": "HSEsol", "starting_structure": "a measured one from the Crystallography Open Database", "before_relaxation": {"space_group": "Pnma", "cell": {"a": 11.401, "b": 3.758, "c": 14.148}, "sites": [["Fe", "4c", 0.1834, 0.25, 0.1652], ["Sb", "4c", 0.0388, 0.25, 0.6145], ["Sb", "4c", 0.3554, 0.25, 0.4371], ["S", "4c", 0.078, 0.25, 0.3158], ["S", "4c", 0.1955, 0.25, 0.7298], ["S", "4c", 0.2764, 0.25, 0.0055], ["S", "4c", 0.4506, 0.25, 0.5954]]}}, "measured": ["Measured at an unlisted temperature: a = 11.401 Å, b = 3.758 Å and c = 14.148 Å (Lemoine et al., Acta Crystallographica C, 1991; COD 9011372). The relaxed volume is 0.5% smaller. In the measured cell, the relaxed fractional coordinates put every atom within 0.08 Å of its measured place."], "notes_on_the_results": {"notes": ["Relaxed FeSb₂S₄: space group Pnma, 28 atoms in the primitive cell, 21.54 Å³ per atom, 4.71 g/cm³", "Neighbours: Fe has 6 S at 2.43 to 2.60 Å [FeS₆ octahedron, angles 84 to 98°]. Sb1 has 5 S (1 at 2.41, 2 at 2.49 and 2 at 3.18 Å) [SbS₃ trigonal pyramid; 1 more S at 3.57 Å]. Sb2 has 5 S (1 at 2.47, 2 at 2.57 and 2 at 2.92 Å). S1 has 1 Fe at 2.43 Å and 2 Sb at 2.49 Å. S2 has 1 Sb at 2.41 Å and 2 Fe at 2.49 Å. S3 has 1 Fe at 2.48 Å and 4 Sb (2 at 2.57 and 2 at 3.18 Å). S4 has 3 Sb (1 at 2.47 and 2 at 2.92 Å) and 2 Fe at 2.60 Å. The shortest Fe–Sb distance is 3.74 Å, Fe–Fe 3.75 Å and Sb–Sb 3.75 Å.", "The strongest bonds, judged by their lengths, form a three-dimensional network, which would be layers without the Sb–S bonds of 2.92 Å or more.", "Formation energy: −0.417 eV per atom, from ferromagnetic bcc Fe (space group Im-3m), rhombohedral Sb (space group R-3m) and orthorhombic S₈ (space group Fddd).", "Magnetism: antiferromagnetic, with no net moment. Spins are opposed in all of the Fe–Fe pairs at 3.75 Å. The moments within atomic spheres, whose radii are about 0.4 of each atom's shortest bond and so grow with it, are Fe ±3.49, S3 ±0.03 μB. r²SCAN searched the magnetic orders from 11 collinear starts, and its best with opposed spins was then relaxed in HSEsol, as were parallel spins. In HSEsol it lies 17.2 meV per Fe below them. In r²SCAN itself, the best order with opposed spins lies 30 meV per Fe below parallel spins.", "r²SCAN had relaxed the crystal to 22.35 Å³ per atom.", "Band gap (HSEsol): 1.82 eV on the run's own k-mesh. The search for edges between its points didn't find this state of the orbitals again, so the gap may be smaller."], "on_the_method": {"caveats": ["The search for edges between its points didn't find this state of the orbitals again, so the gap may be smaller."]}}, "run_times": {"this_calculation": ["The learned potential PET-OMat, first guess at the structure, which DFT may not use (28 atoms): 8 s on 4 vCPUs (Intel Xeon).", "r²SCAN single point, 4 runs: from 11 s (28 atoms, 24 k-points, light settings) to 42 s (28 atoms, 20 k-points, spin-polarised) on 4 vCPUs, summing to 1.7 min.", "r²SCAN single point, 14 runs (spin-polarised): from 8 s (28 atoms, 24 k-points, light settings) to 93 s (56 atoms, 36 k-points) on 16 vCPUs, summing to 5.9 min.", "r²SCAN relaxation, 4 runs (spin-polarised): from 27 s (28 atoms, 72 k-points, 2 steps) to 75 s (56 atoms, 16 k-points, 8 steps) on 16 vCPUs (AMD EPYC), summing to 3.3 min.", "HSEsol single point, 2 runs (56 atoms, 2 k-points, spin-polarised): 9.8 to 18 min each on 32 vCPUs.", "HSEsol single point, 2 runs (28 atoms, 4 k-points, spin-polarised): 2.5 to 3.5 min each on 16 vCPUs.", "PBEsol+U single point, 4 runs (spin-polarised): from 13 s (28 atoms, 6 k-points) to 27 s (56 atoms, 4 k-points) on 4 vCPUs (AMD EPYC), summing to 76 s.", "PBEsol+U search for the lowest filling of the orbitals (56 atoms, 4 k-points, spin-polarised, light settings): 98 s on 16 vCPUs (AMD EPYC).", "PBEsol+U search for the lowest filling of the orbitals (28 atoms, 6 k-points, spin-polarised, light settings): 1.7 min on 4 vCPUs (AMD EPYC).", "HSEsol relaxation (56 atoms, 2 k-points, spin-polarised, 12 steps): 2.3 h on 32 vCPUs (Intel Xeon).", "HSEsol relaxation (28 atoms, 4 k-points, spin-polarised, 8 steps): 17 min on 16 vCPUs (AMD EPYC).", "r²SCAN single point with band energies, 3 runs (56 atoms, 36 k-points, spin-polarised): from 2.0 min (bands at 20 k-points) to 6.8 min (bands at 75 k-points) on 16 vCPUs, summing to 11 min.", "HSEsol single point with band energies (56 atoms, 4 k-points, bands at 2 k-points, spin-polarised): 16 min on 32 vCPUs (AMD EPYC).", "Together these used 110 vCPU-hours."]}}